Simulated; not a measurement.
{"formula": "SrWO2N", "space_group": "P1", "property": "band gap", "method": {"name": "HSE06, without phonons or spin–orbit coupling, but for the values that name the coupling", "program": "dft", "known_error": "In our tests HSE06 closed several narrow gaps, of up to 0.3 eV, and an optical one of 0.75 eV. A zero can also be false where the real crystal has a lower symmetry."}, "notes": ["The calculation keeps the crystal's symmetry, so it could miss a gap that needs orbitals or charges to order, or atoms to pair."], "structure": {"cell": {"a": 5.631, "b": 8.879, "c": 8.905, "alpha": 66.46, "beta": 71.57, "gamma": 71.57}, "sites": [["Sr", "1a", 0, 0, 0], ["Sr", "1a", 0.1541, 0.5093, 0.1663], ["Sr", "1a", 0.3224, 0.0018, 0.3361], ["Sr", "1a", 0.4928, 0.503, 0.5035], ["Sr", "1a", 0.6515, 0.9992, 0.6735], ["Sr", "1a", 0.8164, 0.5077, 0.8356], ["W", "1a", 0.0868, 0.2577, 0.5753], ["W", "1a", 0.2289, 0.7538, 0.7433], ["W", "1a", 0.4147, 0.2503, 0.9316], ["W", "1a", 0.5709, 0.7406, 0.1045], ["W", "1a", 0.7213, 0.262, 0.2521], ["W", "1a", 0.9169, 0.757, 0.4067], ["O", "1a", 0.0817, 0.249, 0.0884], ["O", "1a", 0.1553, 0.0036, 0.673], ["O", "1a", 0.2132, 0.2596, 0.7585], ["O", "1a", 0.3201, 0.5037, 0.8396], ["O", "1a", 0.4148, 0.7555, 0.9115], ["O", "1a", 0.4844, 0.0086, 0.9903], ["O", "1a", 0.5675, 0.7528, 0.5903], ["O", "1a", 0.7219, 0.2568, 0.746], ["O", "1a", 0.8227, 0.0034, 0.3434], ["O", "1a", 0.91, 0.2514, 0.4219], ["O", "1a", 0.9151, 0.7558, 0.9188], ["O", "1a", 0.9814, 0.5021, 0.5032], ["N", "1a", 0.0738, 0.7518, 0.5899], ["N", "1a", 0.2376, 0.7531, 0.2518], ["N", "1a", 0.4015, 0.256, 0.4227], ["N", "1a", 0.5757, 0.2499, 0.0836], ["N", "1a", 0.6566, 0.5031, 0.1705], ["N", "1a", 0.7363, 0.7584, 0.252]], "relaxed_in": "r²SCAN", "starting_structure": "a calculated one from the Open Quantum Materials Database"}, "values": {"band_gap_eV": 0.0, "band_gap_with_spin_orbit_eV": 0.0}, "ground_state": {"method": "r²SCAN", "program": "dft", "energy_above_hull_meV_per_atom": 12, "band_gap_eV": 0.0, "band_gap_with_spin_orbit_eV": 0.0, "magnetic_order": "none"}, "notes_on_the_results": {"notes": ["When HSE06 is made self-consistent with spin–orbit coupling, there is still no gap.", "The remaining notes are on the crystal's structure and ground state.", "Another structure of this formula, one from our own calculations in space group Pmma, lies 8 meV per atom below the crystal."]}, "run_times": {"this_property": ["HSE06 single point with band energies (30 atoms, 45 k-points, bands at 10 k-points): 67 s on 32 vCPUs (AMD EPYC).", "HSE06 single point (30 atoms, 45 k-points): 45 s on 32 vCPUs (AMD EPYC).", "r²SCAN+SOC single point with band energies (30 atoms, 80 k-points, with a search for the band edges over many further k-points): 1.9 min on 16 vCPUs (AMD EPYC).", "HSE06+SOC single point with band energies (30 atoms, 45 k-points, bands at 2 k-points): 32 min on 8 vCPUs (AMD EPYC).", "Together these used 5.7 vCPU-hours."]}}